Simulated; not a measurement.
{"formula": "Ba3LaNb2O9", "space_group": "P-3m1", "property": "electric field gradients and quadrupole couplings", "method": {"name": "r²SCAN", "program": "dft", "known_error": "In our tests on 74 crystals, none a known magnet or with a U, 83 quadrupole couplings lay typically 10% from the measured ones, but small ones can be far off, and in four salts with nearly degenerate d orbitals Fe's Mössbauer splittings were mostly 1.6 to 3 times too large."}, "notes": ["The gradients are for atoms at rest. Vzz is the tensor's principal value of largest size. A coupling is the size of eQVzz/h, for the isotope's tabulated quadrupole moment Q (Stone, IAEA, INDC(NDS)-0833, 2021). A site's number counts its element's sites in the structure's order.", "The gradients are those of the magnetic state, whose order, uneven filling of the orbitals or slight distortion can give a site a gradient or an asymmetry that the structure's symmetry forbids. Where it makes a site's atoms differ, the largest is given. An NQR line leaves out the hyperfine field of that order, which would split it.", "The remaining notes are on the crystal's structure and ground state.", "Without a U, r²SCAN can turn an insulating oxide or halide with moments into a metal.", "r²SCAN can give a metal moments that are too large, or that the real one lacks, and can choose the wrong order."], "caution": "Some of these results are doubtful; see the notes after them.", "values": {"sites": {"Ba1": {"Vzz_1e21_V_per_m2": 0.52, "asymmetry": 0.0, "isotope": "137Ba", "quadrupole_coupling_size_MHz": 2.94, "highest_NQR_line_MHz": 1.47}, "Ba2": {"Vzz_1e21_V_per_m2": 3.14, "asymmetry": 0.0, "isotope": "137Ba", "quadrupole_coupling_size_MHz": 17.9, "highest_NQR_line_MHz": 8.97}, "La": {"Vzz_1e21_V_per_m2": -14.9, "asymmetry": 0.0, "isotope": "139La", "quadrupole_coupling_size_MHz": 74.2, "highest_NQR_line_MHz": 15.9}, "Nb": {"Vzz_1e21_V_per_m2": 0.71, "asymmetry": 0.0, "Vzz_axis": "along c", "isotope": "93Nb", "quadrupole_coupling_size_MHz": 5.52, "highest_NQR_line_MHz": 0.92}, "O1": {"Vzz_1e21_V_per_m2": 1.27, "asymmetry": 0.04, "isotope": "17O", "quadrupole_coupling_size_MHz": 0.788, "highest_NQR_line_MHz": 0.236}, "O2": {"Vzz_1e21_V_per_m2": -1.8, "asymmetry": 0.24, "isotope": "17O", "quadrupole_coupling_size_MHz": 1.11, "highest_NQR_line_MHz": 0.331}}}, "structure": {"cell": {"a": 5.983, "c": 7.55}, "sites": [["Ba", "1a", 0, 0, 0], ["Ba", "2d", "1/3", "2/3", 0.3076], ["La", "1b", 0, 0, 0.5], ["Nb", "2d", "1/3", "2/3", 0.8409], ["O", "3e", 0.5, 0, 0], ["O", "6i", 0.1772, 0.8228, 0.6954]], "relaxed_in": "r²SCAN", "starting_structure": "a calculated one from the Alexandria database"}, "ground_state": {"method": "r²SCAN", "program": "dft", "energy_above_hull_meV_per_atom": 34, "magnetic_order": "ferromagnetic", "kind_of_order_is_decided_in_this_method": false}, "notes_on_the_results": {"notes": ["By Löwdin's projections, Nb's d orbitals hold 3.18 electrons, and dxy + dx²−y² − (dxz + dyz)/2 − dz² is −0.02, with z along the axis of Vzz. These counts move charge from anions to cations, so they compare only between sites with like neighbours, and to about 0.03 electron. A positive imbalance makes Vzz more positive, but uneven p orbitals, which aren't counted, often outweigh it.", "At Ba1, Ba2, La, O1 and O2, a coarser mesh of k-points may change the gradient by up to a quarter, or by 0.04 × 10²¹ V/m² where it is small.", "The remaining notes are on the crystal's structure and ground state.", "The magnetic order is undecided, since the lowest states are too close to rank with confidence.", "The ground state's Fermi level lies about 0.4 eV above a gap of about 3.2 eV, with 1 electron between them for every 15 atoms."]}, "run_times": {"this_property": ["r²SCAN single point with electric field gradients, 2 runs (15 atoms, spin-polarised): 32 s (525 k-points) and 46 s (972 k-points) on 16 vCPUs (AMD EPYC).", "r²SCAN single point (15 atoms, 525 k-points, spin-polarised): 37 s on 16 vCPUs (AMD EPYC).", "Together these used 31 vCPU-minutes."]}}